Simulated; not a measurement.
{"formula": "BaRhIn5", "space_group": "P4/mmm", "property": "plasma frequency and Fermi velocity", "method": {"name": "r²SCAN", "program": "The DFT code and BoltzTraP2 26.3.1", "known_error": "In our tests on 28 metals, its plasma frequencies missed the measured ones by 13% in the median and were mostly too high, most of all in the magnets Fe and FeSn, at 1.7 and 2.6 times the measured."}, "notes": ["BoltzTraP2 interpolated the bands from 715 irreducible k-points. The sums over the Fermi surface are at 300 K, without spin–orbit coupling. The plasma frequency is Drude's, unscreened. All electrons are taken to have one mean free path λ, which isn't calculated. Correlations that make electrons heavier are left out."], "values": {"plasma_frequency_eV": 4.53, "rms_fermi_velocity_1e5_m_per_s": 7.74, "resistivity_times_mean_free_path_1e-16_ohm_m2": 19.2, "lowest_plasma_frequency_eV": 3.78, "highest_plasma_frequency_eV": 4.87, "resistivity_times_mean_free_path_along_best_axis_1e-16_ohm_m2": 16.6, "resistivity_times_mean_free_path_along_worst_axis_1e-16_ohm_m2": 28.2}, "structure": {"cell": {"a": 4.795, "c": 7.892}, "sites": [["Ba", "1a", 0, 0, 0], ["Rh", "1b", 0, 0, 0.5], ["In", "1c", 0.5, 0.5, 0], ["In", "4i", 0, 0.5, 0.3146]], "relaxed_in": "r²SCAN", "starting_structure": "a calculated one from the Alexandria database"}, "ground_state": {"method": "r²SCAN", "program": "dft", "energy_above_hull_meV_per_atom": 107, "magnetic_order": "none"}, "notes_on_the_results": {"notes": ["The plasma frequency is 4.87 eV in the ab plane and 3.78 along c, with a root mean square of 4.53. On their own k-mesh, these sums have 0.34 states per eV and atom at the Fermi level.", "The resistivity times λ is 16.6 × 10⁻¹⁶ Ω m² in the ab plane and 28.2 along c, with a harmonic mean of 19.2."]}, "run_times": {"this_property": ["r²SCAN single point with band energies, 2 runs (7 atoms, 256 k-points): 15 s (bands at 50 k-points) and 22 s (bands at 126 k-points) on 4 vCPUs (Intel Xeon).", "r²SCAN single point with band energies, 5 runs (7 atoms, 256 k-points): from 9 s (bands at 288 k-points) to 20 s (bands at 715 k-points) on 16 vCPUs (Intel Xeon), summing to 69 s.", "BoltzTraP2, band interpolation and Boltzmann transport, 4 runs (7 atoms): from 8 s (5 bands, 288 irreducible k-points) to 12 s (6 bands, 715 irreducible k-points) on 4 vCPUs (Intel Xeon), summing to 39 s.", "Together these used 23 vCPU-minutes."]}}